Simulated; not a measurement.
{"formula": "Ba2AlBiSb", "space_group": "Pmmn", "property": "Mössbauer parameters", "of": {"nucleus": "121Sb"}, "method": {"name": "r²SCAN+rVV10", "program": "dft", "known_error": "In our tests its isomer shifts missed 16 measured ones by 0.5 mm/s on average, and its quadrupole couplings missed 83 measured ones of various elements, three of them Sb's, by 10% in the median."}, "notes": ["The parameters are for atoms at rest. Velocities are for the γ ray of 37.13 keV. The coupling is eQVzz, for the ground level's tabulated quadrupole moment Q of −543 mb (Stone, IAEA, INDC(NDS)-0833, 2021).", "The hyperfine field rests on the calculated magnetic order, leaves out its orbital and dipolar parts, and isn't given as a value. At Sb in Pd₂MnSb it was 15% too large (Phys. Rev. C 13, OSTI 7362589).", "The isomer shift is against InSb, from the density at the nucleus by a straight line that is fitted to the measured shifts of 16 sites. In our tests that line put InSb itself at +0.47 mm/s, and not at zero. How well it ranks similar crystals hasn't been tested.", "Spin–orbit coupling is left out, which can move the gradients at and beside Bi and Sb. In our tests it moved some heavy elements' by next to nothing, and Bi's in Bi₂Se₃ by over half.", "The gradients are those of the magnetic state, whose order, uneven filling of the orbitals or slight distortion can give a site a gradient or an asymmetry that the structure's symmetry forbids."], "caution": "The crystal's structure or ground state is in some doubt; see the notes after the results.", "values": {"sites": {"Sb": {"isomer_shift_mm_per_s": 0.91, "quadrupole_coupling_mm_per_s": -7.13, "Vzz_1e21_V_per_m2": 16.3, "asymmetry": 0.63, "Vzz_axis": "along c (towards a neighbouring Al)", "contact_hyperfine_field_T": null}}}, "structure": {"origin_choice": 2, "cell": {"a": 4.95, "b": 9.178, "c": 8.345}, "sites": [["Ba", "4e", 0.25, 0.0018, 0.2326], ["Al", "2a", 0.25, 0.25, 0.5848], ["Bi", "2b", 0.25, 0.75, 0.5753], ["Sb", "2a", 0.25, 0.25, 0.8991]], "relaxed_in": "r²SCAN+rVV10", "starting_structure": "a calculated one from the Alexandria database"}, "ground_state": {"method": "r²SCAN+rVV10", "program": "dft", "energy_above_hull_meV_per_atom": 98, "magnetic_order": "ferromagnetic", "kind_of_order_is_decided_in_this_method": false}, "notes_on_the_results": {"notes": ["At Sb the calculation gives a contact hyperfine field of +0.5 T, counted as positive along the crystal's net spin moment.", "By Löwdin's projections, Sb's valence shell holds 1.51 s and 3.88 p electrons, of which the p orbital along the axis of Vzz holds 1.14 electrons, and the two across it 1.37 each on average. These counts move charge from anions to cations, so they compare only between sites with like neighbours, and to about 0.03 electron. In our tests such counts followed large changes of a gradient, but not always those of about 10%. In a few test crystals an s electron was worth about −19 mm/s of shift, and a p electron +1.", "The remaining notes are on the crystal's structure and ground state.", "The crystal's relaxation began in space group P2_1/m with 10 atoms in the primitive cell, and ended within 0.03 Å of the higher symmetry of space group Pmmn.", "The magnetic order is undecided, since a rougher run with opposed spins, which are slight within the atomic spheres, ended near or below parallel spins and wasn't followed up. DFT often gives a metal weak moments that the real one lacks, so this one's may not be real."]}, "run_times": {"this_property": ["r²SCAN+rVV10 single point with electric field gradients, 2 runs (10 atoms, spin-polarised): 82 s (500 k-points) and 4.7 min (1,008 k-points) on 16 vCPUs (Intel Xeon).", "r²SCAN+rVV10 single point (10 atoms, 224 k-points, spin-polarised): 57 s on 16 vCPUs (AMD EPYC).", "Together these used 1.9 vCPU-hours."]}}